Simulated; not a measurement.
{"conductor": "Nb (bcc)", "boundary": "Σ9 (111)/(-1-15)[1-10] asymmetric tilt boundary", "disorientation_deg": 38.9, "series": ["The resistance of grain boundaries in Nb (bcc): the misorientation of the (114) twin, on other planes through [1-10]", "The resistance of the Σ9 (111)/(-1-15)[1-10] asymmetric tilt boundary in cubic conductors"], "method": "Landauer transmission at zero bias between two semi-infinite perfect crystals, from plane-wave PAW DFT in our DFT code, in r²SCAN, PBEsol and LAK (the meta-GGA of Lebeda, Aschebrock and Kümmel), all on one structure. The junction's potential comes from a slab of 356 atoms, with about 15 Å or more of each crystal, k-points that span 38 Å or more, a Gaussian smearing of 0.1 eV and no search for lower electronic states. Each crystal's potential comes from a bulk run of its own. The plane waves fade out smoothly around 330 eV in r²SCAN, 300 eV in PBEsol and 570 eV in LAK. The conductance per area, G, is averaged over the electrons' energies at 300 K, with the atoms at rest, and is summed over 146 inequivalent k-points in r²SCAN, which the program refined. With G₁ and G₂ the perfect crystals' ballistic conductances, the specific resistance is 1/G − (1/G₁ + 1/G₂)/2, a formula that takes the arriving electrons' directions to be randomised. 1 fΩ m² is 10⁻¹⁵ Ω m². In r²SCAN, PBEsol and LAK we left out the program's second self-consistent run, at 300 K and on refined k-points.", "structure_found_by": "The clean boundary is flat, ordered and at 0 K. 1,684 trials on interatomic potentials, ranked by the learned potential PET-MAD, proposed its forms. r²SCAN relaxed the best in a periodic bicrystal, whose boundaries are about 14 Å apart, and this is the lowest that ended soundly, or the simplest that ties with it. It was then set between two perfect crystals at r²SCAN's lattice, which were held at the offset of that bicrystal's grains, and r²SCAN relaxed the 27 Å between them again, in a slab with about 7 Å or more of each.", "tests": "On 15 ordered grain boundaries in 11 conductors, 25 Å of each crystal in the slab changed the resistance by at most 0.5%. Relaxing a region about 10 Å thicker around each of those boundaries changed its resistance by at most 2%. As a second code, SIESTA with TBtrans repeated 200 of our smaller ordered boundaries in PBEsol, on the same structures and by the same formula. Of those, 95 had a guest, and 183 were drawn at random. It gave no result on 2 more. Our DFT code's whole resistance differed from SIESTA's by a median 1.3%, and by at most 20%.", "lab_check": "This method missed its lab check. As a share of what measured polycrystals show for each boundary crossed, which is itself uncertain by up to twofold, the median resistance of clean coincidence boundaries was about 90% in Al, 20% in Cu and 20% in Ni. Against less certain measurements it was about 50% in Au and 80% in Mo. Aluminium's coherent twin resisted 9 times as much as in its one measurement, in each of two programs. Earlier studies by this method missed too, as real boundaries in bulk metals resisted more than the calculated ones.", "doubts": ["Some of these results are doubtful; see the notes after them."], "results": {"r²SCAN": {"specific_resistance_fOhm_m2": 0.806, "conductance_per_fOhm_m2": 0.7505, "perfect_crystal's_ballistic_conductance_per_fOhm_m2": {"lower grain": 1.88, "upper grain": 1.93}, "percent_of_channels_reflected": {"lower grain": 60.0, "upper grain": 61.1}, "percent_that_must_reflect_for_want_of_a_channel_at_the_same_wavevector_of_this_cell": {"lower grain": 2.0, "upper grain": 5.0}, "program's_estimate_of_the_k_sum's_error_in_the_conductance_percent": 0.4}, "PBEsol": {"specific_resistance_fOhm_m2": 0.772, "conductance_per_fOhm_m2": 0.7734, "perfect_crystal's_ballistic_conductance_per_fOhm_m2": {"lower grain": 1.89, "upper grain": 1.95}, "percent_of_channels_reflected": {"lower grain": 59.1, "upper grain": 60.2}, "percent_that_must_reflect_for_want_of_a_channel_at_the_same_wavevector_of_this_cell": {"lower grain": 2.0, "upper grain": 5.0}, "program's_estimate_of_the_k_sum's_error_in_the_conductance_percent": 0.4}, "LAK": {"specific_resistance_fOhm_m2": 0.845, "conductance_per_fOhm_m2": 0.7253, "perfect_crystal's_ballistic_conductance_per_fOhm_m2": {"lower grain": 1.85, "upper grain": 1.9}, "percent_of_channels_reflected": {"lower grain": 60.8, "upper grain": 61.8}, "percent_that_must_reflect_for_want_of_a_channel_at_the_same_wavevector_of_this_cell": {"lower grain": 2.0, "upper grain": 5.0}, "program's_estimate_of_the_k_sum's_error_in_the_conductance_percent": 0.5}}, "range_across_methods_as_percent_of_their_mean": 9.1, "resistivity_that_one_such_boundary_across_a_line_every_10_nm_would_add_uOhm_cm": {"r²SCAN": 8.06, "PBEsol": 7.72, "LAK": 8.45}, "copper_calculated_likewise": {"boundary": "Σ5 (210)[001] symmetric tilt boundary", "specific_resistance_fOhm_m2": {"r²SCAN": 0.142, "PBEsol": 0.14, "LAK": 0.146}, "this_boundary's_over_that": {"r²SCAN": 5.7, "PBEsol": 5.5, "LAK": 5.8}}, "the_boundary": {"about": "In r²SCAN, for the clean boundary in the periodic bicrystal. A bond joins atoms within 3.99 Å. An atom is disturbed if its neighbours lie, as a root mean square, over a tenth of the shortest bond from their places in either grain. The grains are distorted even in their middles, so the bicrystal's two boundaries interact. ", "lattice_constants_A": [3.303, 3.303, 3.303], "energy_J_m2": 1.306, "excess_volume_A3_per_A2": 0.18, "repeat's_area_A2": 113.4, "the_boundary's_plane_is": "no mirror or glide plane", "disturbed_atoms_per_nm2": 36.2, "net_bonds_missing_per_nm2": 4.4, "shortest_distances_A": {"bicrystal": {"Nb–Nb": 2.53}, "bulk": {"Nb–Nb": 2.86}}}, "its_electrons": {"method": "r²SCAN", "percent_reflected_at_0.15_eV_below_the_Fermi_level_at_it_and_0.15_eV_above": [62, 60, 60], "least_and_most_Bader_charge_e": {"between_the_crystals": {"Nb": [-0.31, 0.32]}, "in_the_lower_crystal": {"Nb": -0.01}}}, "structure": {"repeat_in_the_plane_A": [[9.3435, 0.0, 0.0], [2.3359, 12.1376, 0.0]], "lower_crystal": {"fills_the_heights_below_A": 0.769, "vectors_A": [[2.3359, -4.0459, 0.0], [4.6718, 0.0, 0.0], [2.3359, -1.3486, 0.9536]], "atoms_A": [["Nb", 5.84, 6.069, 6.967]]}, "atoms_between_A": [["Nb", 8.173, 2.029, 1.222], ["Nb", 3.507, 2.029, 1.227], ["Nb", 3.506, 10.118, 1.218], ["Nb", 8.178, 10.118, 1.233], ["Nb", 5.838, 6.062, 1.225], ["Nb", 1.166, 6.066, 1.225], ["Nb", 1.168, 0.683, 2.182], ["Nb", 5.845, 0.685, 2.198], ["Nb", 5.842, 8.762, 2.185], ["Nb", 10.516, 8.768, 2.184], ["Nb", 8.173, 4.715, 2.197], ["Nb", 3.502, 4.718, 2.197], ["Nb", 5.844, 11.472, 3.145], ["Nb", 10.518, 11.476, 3.148], ["Nb", 8.177, 7.409, 3.145], ["Nb", 3.504, 7.413, 3.141], ["Nb", 1.165, 3.373, 3.146], ["Nb", 5.838, 3.377, 3.166], ["Nb", 8.185, 10.123, 4.107], ["Nb", 3.508, 10.126, 4.084], ["Nb", 1.161, 6.062, 4.097], ["Nb", 5.838, 6.064, 4.11], ["Nb", 3.498, 2.029, 4.114], ["Nb", 8.182, 2.036, 4.111], ["Nb", 10.522, 8.769, 5.055], ["Nb", 5.839, 8.764, 5.052], ["Nb", 3.489, 4.715, 5.079], ["Nb", 8.179, 4.715, 5.066], ["Nb", 5.848, 0.696, 5.093], ["Nb", 1.17, 0.688, 5.049], ["Nb", 3.501, 7.414, 5.987], ["Nb", 8.176, 7.4, 5.988], ["Nb", 5.85, 3.382, 6.039], ["Nb", 1.154, 3.364, 6.038], ["Nb", 10.547, 11.491, 6.01], ["Nb", 5.826, 11.479, 6.0], ["Nb", 8.187, 10.12, 6.896], ["Nb", 3.515, 10.123, 6.93], ["Nb", 5.83, 6.067, 6.972], ["Nb", 1.163, 6.065, 6.951], ["Nb", 8.204, 2.038, 6.996], ["Nb", 3.485, 2.023, 6.961], ["Nb", 10.521, 8.771, 7.871], ["Nb", 5.846, 8.781, 7.878], ["Nb", 5.851, 0.684, 7.917], ["Nb", 3.466, 4.714, 7.943], ["Nb", 1.172, 0.68, 7.998], ["Nb", 8.194, 4.718, 7.991], ["Nb", 8.178, 7.414, 8.83], ["Nb", 3.492, 7.42, 8.827], ["Nb", 5.815, 11.46, 8.861], ["Nb", 5.837, 3.408, 8.846], ["Nb", 10.561, 11.456, 8.863], ["Nb", 1.163, 3.377, 8.935], ["Nb", 8.184, 10.117, 9.728], ["Nb", 5.839, 6.089, 9.784], ["Nb", 3.521, 10.138, 9.804], ["Nb", 3.449, 2.023, 9.802], ["Nb", 10.473, 6.05, 9.825], ["Nb", 8.243, 2.025, 9.841], ["Nb", 5.86, 0.672, 10.665], ["Nb", 10.534, 8.775, 10.744], ["Nb", 5.815, 8.779, 10.766], ["Nb", 3.459, 4.768, 10.857], ["Nb", 8.162, 4.772, 11.111], ["Nb", 1.178, 0.578, 11.159], ["Nb", 5.79, 3.307, 11.522], ["Nb", 3.458, 7.501, 11.571], ["Nb", 8.161, 7.59, 11.594], ["Nb", 10.457, 11.366, 11.658], ["Nb", 5.927, 11.409, 11.676], ["Nb", 1.239, 3.401, 11.826], ["Nb", 5.72, 6.114, 12.511], ["Nb", 8.215, 2.005, 12.576], ["Nb", 3.602, 2.026, 12.612], ["Nb", 10.488, 6.129, 12.616], ["Nb", 8.184, 10.102, 12.726], ["Nb", 3.517, 9.946, 12.767], ["Nb", 5.901, 0.753, 13.49], ["Nb", 10.376, 8.894, 14.001], ["Nb", 6.147, 3.614, 14.015], ["Nb", 6.002, 8.911, 14.029], ["Nb", 8.055, 6.691, 14.029], ["Nb", 3.467, 7.133, 14.122], ["Nb", 1.316, 1.789, 14.236], ["Nb", 11.277, 11.623, 14.254], ["Nb", 5.215, 11.607, 14.284], ["Nb", 3.157, 4.312, 14.271], ["Nb", 9.065, 4.127, 14.347], ["Nb", 8.247, 11.211, 15.373], ["Nb", 5.785, 6.329, 15.426], ["Nb", 10.537, 6.351, 15.522], ["Nb", 3.998, 1.685, 15.617], ["Nb", 7.936, 1.655, 15.628], ["Nb", 3.544, 9.075, 15.892], ["Nb", 8.22, 8.58, 16.094], ["Nb", 1.351, 3.555, 16.456], ["Nb", 5.874, 3.72, 16.539], ["Nb", 10.597, 10.804, 16.768], ["Nb", 5.894, 10.809, 16.781], ["Nb", 1.259, 0.688, 16.935], ["Nb", 3.572, 5.888, 16.949], ["Nb", 8.24, 5.838, 16.956], ["Nb", 5.934, 0.888, 17.491], ["Nb", 5.894, 8.125, 17.609], ["Nb", 10.596, 8.132, 17.617], ["Nb", 8.34, 3.159, 17.972], ["Nb", 3.544, 3.146, 17.994], ["Nb", 3.583, 10.377, 18.315], ["Nb", 8.258, 10.32, 18.366], ["Nb", 1.286, 5.461, 18.586], ["Nb", 5.932, 5.479, 18.617], ["Nb", 8.281, 0.516, 18.909], ["Nb", 3.578, 0.495, 18.92], ["Nb", 3.597, 7.691, 19.167], ["Nb", 8.284, 7.654, 19.247], ["Nb", 1.275, 2.686, 19.489], ["Nb", 5.94, 2.723, 19.571], ["Nb", 10.595, 9.9, 19.849], ["Nb", 5.944, 9.896, 19.851], ["Nb", 3.596, 4.952, 20.15], ["Nb", 8.305, 4.948, 20.15], ["Nb", 1.262, 0.022, 20.456], ["Nb", 5.939, -0.001, 20.568], ["Nb", 5.936, 7.193, 20.814], ["Nb", 10.635, 7.205, 20.834], ["Nb", 8.289, 2.246, 21.136], ["Nb", 3.596, 2.228, 21.148], ["Nb", 3.611, 9.441, 21.429], ["Nb", 8.281, 9.422, 21.478], ["Nb", 1.283, 4.508, 21.756], ["Nb", 5.945, 4.481, 21.749], ["Nb", 10.631, 11.681, 22.098], ["Nb", 5.932, 11.671, 22.103], ["Nb", 8.288, 6.726, 22.404], ["Nb", 3.614, 6.722, 22.406], ["Nb", 5.946, 1.786, 22.735], ["Nb", 1.272, 1.801, 22.706], ["Nb", 5.947, 8.974, 23.037], ["Nb", 10.626, 8.982, 23.043], ["Nb", 3.601, 4.04, 23.355], ["Nb", 8.294, 4.045, 23.349], ["Nb", 3.616, 11.236, 23.677], ["Nb", 8.283, 11.231, 23.691], ["Nb", 1.279, 6.282, 23.989], ["Nb", 5.947, 6.271, 23.981], ["Nb", 8.291, 1.344, 24.301], ["Nb", 3.608, 1.345, 24.309], ["Nb", 8.284, 8.53, 24.622], ["Nb", 3.617, 8.532, 24.614], ["Nb", 5.945, 3.583, 24.943], ["Nb", 1.276, 3.59, 24.949], ["Nb", 5.946, 10.782, 25.281], ["Nb", 10.626, 10.783, 25.277], ["Nb", 3.611, 5.834, 25.588], ["Nb", 8.281, 5.835, 25.58], ["Nb", 1.275, 0.893, 25.902], ["Nb", 5.948, 0.894, 25.907], ["Nb", 10.621, 8.082, 26.225], ["Nb", 5.946, 8.079, 26.219], ["Nb", 8.283, 3.138, 26.536], ["Nb", 3.607, 3.137, 26.542], ["Nb", 8.283, 10.334, 26.852], ["Nb", 3.611, 10.33, 26.851], ["Nb", 5.946, 5.389, 27.168], ["Nb", 1.272, 5.39, 27.17]], "upper_crystal": {"fills_the_heights_above_A": 27.331, "vectors_A": [[4.6718, 0.0, 0.0], [2.3359, 12.1376, 0.0], [-2.3359, -4.9449, 0.3179]], "atoms_A": [["Nb", 3.61, 2.245, 21.132]]}}, "notes_on_the_results": {"doubts": ["In the transmission's longer slab r²SCAN leaves a force of 0.12 eV/Å on a relaxed atom."]}, "run_times": ["r²SCAN relaxation between two leads, in our DFT code (252 atoms): 641 s on 32 vCPUs (AMD EPYC).", "r²SCAN transmission in our DFT code (356 atoms): 654 s on one H100.", "PBEsol transmission in our DFT code (356 atoms): 514 s on one H100.", "LAK transmission in our DFT code (356 atoms): 1,916 s on one H100."]}